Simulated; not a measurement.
{"step": "CH3CHCHC(CH3)O* → CH3CCHC(CH3)O* + H*", "face": "RhAl(110)", "about": "Part of a network of reactions for the thermal atomic layer deposition of RhAl on itself. The slab was cut from the crystal at rev-vdW-DF2's lattice (a = 2.990 Å), and is 6.4 Å thick, with its lowest 50% of atoms held and Al and Rh outermost. In rev-vdW-DF2 it had the lowest surface energy of 8 endings of 5 low-index faces that aren't polar, each in its smallest cell, at chemical potentials midway between those of the film's equilibria with its two neighbouring solids. In rev-vdW-DF2's tests of this slab with Cl, CO and an adatom, a finer k-mesh than the energies' moved an energy of adsorption by up to 0.04 eV (2.3%), a wider cell (where the site was the same) by 0.009 eV (0.5%), and more held layers by 0.06 eV (3.7%), where the percentages are of those energies' mean size.", "method": "Plane-wave PAW DFT in our DFT code. rev-vdW-DF2 made the structures and vibrations, from starts that learned potentials proposed, and r²SCAN+rVV10, optB88-vdW and RPBE are single points on those structures. optB88-vdW is close kin to rev-vdW-DF2, so their agreement shows little, and RPBE has no dispersion, so it binds large fragments too weakly. A star marks what is adsorbed. Each fragment is alone in its cell on a clean face, where a film that grows is crowded and rough. Energies are electronic, with no zero-point energy unless they say so. The slab is Al32Rh32, with its lowest 32 atoms held, in a cell of 1.01 nm² by 25 Å, with a dipole correction. Its k-mesh is 2×2 shifted for structures and 3×3 for energies, which are extrapolated from a Gaussian smearing of 0.2 eV. Each energy had a search for lower electronic states. rev-vdW-DF2's also tested for a magnet, and the other methods have spin only where it found one. Wavenumbers are with the slab held still, so by the reduced mass the stretch of a bond to one of its atoms is too low, by up to about half where that atom is much the lighter. Reactants and products are each at their lowest found, and apart, from runs that aren't among those timed here. Free molecules and solids were relaxed in rev-vdW-DF2 too, in cells and meshes of their own, and each method has one cutoff for them and the slab. Atoms count as bonded within 1.22 times the sum of their covalent radii plus 0.1 Å, and hollows of different stacking aren't told apart.", "search": "The learned potential PET-MAD began 18 scans and 40 guesses with the bonds half made, and refined the lowest, which it also tried at 24 other places. Another learned potential climbed from 32 copies of the lowest tops. DFT tried 3 of the lowest paths, and a lower one may exist. Moves between sites and conformers are taken to be faster than the step. One calculator jumped between all these structures, which is the likely cause of any warning on its trajectory's energy.", "known_errors": ["Against 15 barriers of small molecules on Ru, Rh, Ir and NiAl, derived from measurements (three are those of functionals that match molecular beams, one of them RPBE), the mean absolute error was 0.41 eV (46% of the mean size) in rev-vdW-DF2, 0.50 (55%) in r²SCAN+rVV10, 0.35 (39%) in optB88-vdW and 0.16 (18%) in RPBE. On average rev-vdW-DF2 put the 7 from the gas 0.56 eV (77%) too low, the 5 splittings on the surface 0.29 eV (31%) too low and the 3 recombinations 0.28 eV (22%) too high. In rev-vdW-DF2, 29 differences between them of over 0.2 eV (0.87 on average) were 58% off, and 86% had the right sign. So rev-vdW-DF2 missed our pass mark (0.2 eV and 25%, with differences under 50% off and 85% right in sign). RPBE met it. Trends between faces are barely tested. No measured case had a halogen, a precursor or a large ligand, or was on Mo or a silicide.", "A random 162 steps were searched again on PET-MAD alone, about three times as hard and from another seed. In rev-vdW-DF2 its top was over 0.1 eV lower (about 14% of a typical barrier) in 24, and that much higher in 11. Only 10 of the lower ones were converged saddles that lead to the products, and those were at most 0.5 eV lower.", "As a test of the program alone, VASP made r²SCAN+rVV10 single points on the same structures for 1099 steps of smaller fragments without spin. Its barriers differed from our DFT code's by a mean 0.004 eV (0.6% of their mean size), and by at most 0.03."], "outcome": "The top is a saddle that was converged on DFT's forces, with a negative curvature along its mode. DFT relaxations from its two sides gave the structures before and after it. Those could stop at 0.05 eV/Å, so either may be a shelf and no true minimum.", "top_above_the_reactants_eV": {"rev-vdW-DF2": 0.83, "r²SCAN+rVV10": 0.78, "optB88-vdW": 0.92, "RPBE": 0.85, "range": "0.14 eV, 17% of their mean size (0.14 eV without RPBE)"}, "top_above_the_free_molecule_eV": {"rev-vdW-DF2": -0.91, "r²SCAN+rVV10": -1.16, "optB88-vdW": -0.8, "RPBE": 0.62, "range": "1.78 eV, 204% of their mean size (0.36 eV without RPBE)", "signs": "differ, but only by RPBE's"}, "reaction_energy_eV": {"rev-vdW-DF2": 0.3, "r²SCAN+rVV10": 0.21, "optB88-vdW": 0.38, "RPBE": 0.29, "range": "0.17 eV, 58% of their mean size (0.17 eV without RPBE)", "signs": "agree"}, "rates": {"about": "By transition-state theory, at kT/h over the highest in free energy of the top and the two sides, with no tunnelling, diffusion or count of equivalent paths. Where two fragments meet, a constant is per site, and is to be multiplied by both coverages. The adsorbate's atoms vibrate harmonically on a rigid slab, with imaginary modes and those under 50 cm⁻¹ raised to that, which understates the entropy of what is loosely bound.", "°C": [200, 300, 400], "forward": {"rev-vdW-DF2_zero_point_change_to_the_top_eV": -0.16, "rev-vdW-DF2_prefactor_over_the_top_at_300_°C_per_s": "1.4e+13", "log10_rate_constant_per_s": {"rev-vdW-DF2": [5.9, 7.3, 8.2], "r²SCAN+rVV10": [6.5, 7.7, 8.6], "optB88-vdW": [4.9, 6.4, 7.5], "RPBE": [5.7, 7.1, 8.0], "range": [1.6, 1.3, 1.1], "range_without_RPBE": [1.6, 1.3, 1.1]}}, "backward": {"rev-vdW-DF2_zero_point_change_to_the_top_eV": 0.0, "rev-vdW-DF2_prefactor_over_the_top_at_300_°C_per_s": "4.5e+12", "log10_rate_constant_per_s": {"rev-vdW-DF2": [6.9, 8.0, 8.7], "r²SCAN+rVV10": [6.5, 7.6, 8.4], "optB88-vdW": [6.8, 7.9, 8.6], "RPBE": [6.6, 7.7, 8.5], "range": [0.4, 0.4, 0.3], "range_without_RPBE": [0.4, 0.4, 0.3]}}, "from_the_gas": {"about": "Of an ideal gas that is trapped at every collision, and then either leaves or takes this step, on 15 sites a nm².", "collisions_per_site_and_s_at_10_Pa": [8800.0, 8000.0, 7400.0], "log10_chance_per_collision": {"rev-vdW-DF2": [0.0, 0.0, 0.0], "r²SCAN+rVV10": [0.0, 0.0, 0.0], "optB88-vdW": [0.0, 0.0, -0.1], "RPBE": [-11.6, -10.5, -9.7], "range": [11.6, 10.5, 9.7], "range_without_RPBE": [0.0, 0.0, 0.1]}}}, "in_rev-vdW-DF2": {"apart": {"CH3CHCHC(CH3)O*": "C to 1 Rh (×3); O to 1 Al", "CH3CCHC(CH3)O*": "C to 1 Al and 2 Rh; C to 1 Rh; O to 1 Al", "H*": "H to 1 Al and 2 Rh"}, "along_the_path": {"before": {"eV_against_the_top_on_the_structures_mesh": -0.98, "parting_C5–H6_Å": 1.1, "bonded": "C to 1 Rh (×3); O to 1 Al"}, "top": {"eV_against_the_top_on_the_structures_mesh": 0.0, "parting_C5–H6_Å": 1.73, "bonded": "C to 1 Al and 2 Rh; H to 1 Rh; C to 1 Rh; O to 1 Al"}, "after": {"eV_against_the_top_on_the_structures_mesh": -0.41, "parting_C5–H6_Å": 3.07, "bonded": "C to 1 Al and 2 Rh; H to 2 Rh; C to 1 Rh; O to 1 Al"}}, "at_the_top": {"bonds_to_the_slab_Å": {"C5–Rh(s)": [2.13, 2.29], "C5–Al(s)": [2.39], "H6–Rh(s)": [1.63], "C7–Rh(s)": [2.25], "O14–Al(s)": [1.87]}, "own_bonds_Å": {"C1–C5": 1.54, "C5–C7": 1.46, "C7–C9": 1.42, "C9–C10": 1.49, "C9–O14": 1.29}, "bader_charge_e": -0.91, "bader_charges_e": {"C1": -0.02, "C5": -0.37, "C7": -0.09, "C9": 0.72, "C10": 0.01, "O14": -1.3}, "work_function_eV": {"clean": 5.05, "with_it": 4.02}, "d_band_centre_of_the_bonded_atoms_when_clean_eV": -1.61, "largest_move_of_a_slab_atom_Å": 0.25, "wavenumbers_cm-1": "744i 74 97 127 128 153 194 227 269 285 302 410 440 448 495 564 624 870 883 931 963 992 995 1022 1152 1221 1339 1341 1377 1403 1407 1422 1429 1447 1836 2887 2894 2953 2975 2977 3019 3048", "structure_Å": "C1 0.00 0.00 2.57; H2 -0.93 -0.47 2.92; H3 -0.25 0.99 2.15; H4 0.65 0.17 3.45; C5 0.77 -0.93 1.61; H6 2.39 -0.32 1.64; C7 0.78 -2.28 2.17; H8 -0.08 -2.50 2.81; C9 1.90 -3.10 2.46; C10 1.78 -4.25 3.40; H11 0.78 -4.34 3.84; H12 2.54 -4.15 4.19; H13 2.03 -5.19 2.85; O14 3.07 -2.92 1.93; Al(s) -0.64 -0.06 -0.11; Rh(s) 2.03 -0.18 0.06; Rh(s) 0.31 -2.48 -0.01; Al(s) 3.08 -2.58 0.09"}}, "notes": ["No barrier was sought between the gas and its adsorbed state."], "run_times": ["a search for a fragment's poses with the learned potential PET-MAD (78 atoms): 485 s on 16 vCPUs (AMD EPYC).", "a search for a step's saddles with the learned potential PET-MAD (78 atoms): 563 s on 16 vCPUs (AMD EPYC).", "rev-vdW-DF2 search for a saddle and its ends in our DFT code, with the learned potential PET-MAD choosing the steps (78 atoms): 922 s on 16 vCPUs (AMD EPYC).", "rev-vdW-DF2 relaxation of a slab in our DFT code (64 atoms): 21 s on 16 vCPUs (AMD EPYC).", "rev-vdW-DF2 single point on a slab in our DFT code, with a search for lower electronic states, 3 runs (64 to 78 atoms): 12 to 439 s each on 16 vCPUs (AMD EPYC, Intel Xeon).", "r²SCAN+rVV10 single point on a slab in our DFT code, with a search for lower electronic states, 2 runs (64 to 78 atoms): 72 to 92 s each on 16 vCPUs (AMD EPYC).", "optB88-vdW single point on a slab in our DFT code, with a search for lower electronic states, 2 runs (64 to 78 atoms): 21 to 96 s each on 16 vCPUs (AMD EPYC, Intel Xeon).", "RPBE single point on a slab in our DFT code, with a search for lower electronic states, 2 runs (64 to 78 atoms): 18 to 32 s each on 16 vCPUs (AMD EPYC).", "searches for saddles and their ends with a learned potential, and not DFT (78 atoms): 25 s on one shared H100.", "rev-vdW-DF2 force constants of an adsorbate by finite differences in our DFT code, 3 runs (78 atoms): 263 to 799 s each on 16 vCPUs (AMD EPYC, Intel Xeon)."]}